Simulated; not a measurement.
{"formula": "YAsSe4", "space_group": "P-1", "property": "Bader charges", "method": {"name": "r²SCAN+rVV10, with Bader's analysis of the density", "program": "our DFT code", "known_error": "In our tests on over 100 crystals, our DFT code's and VASP's mean charges of an element differed by 0.01 e in the median, and by about 0.3 e at most, in perchlorates, where our DFT code's match a calculation with all the electrons."}, "notes": ["Sites are numbered by element in the order of the structure's list, and are given only where an element's atoms differ by 0.05 e or more.", "A Bader charge is not an oxidation state: in a salt it's usually smaller, and in an alloy it also counts how the atoms share the space.", "Our own script averages the atoms' charges, and gives any maximum of the density on a bond between two like atoms of a non-metal or metalloid to those atoms."], "caution": "The crystal's structure or ground state is in some doubt; see the notes after the results.", "values": {"mean_charges_e": {"Y": 1.96, "As": 0.62, "Se": -0.64}, "charges_of_unlike_sites_e": {"Se1": -0.68, "Se2": -0.68, "Se3": -0.53, "Se4": -0.68}, "mean_basin_volumes_Å3": {"Y": 15.5, "As": 17.3, "Se": 33.1}}, "structure": {"cell": {"a": 6.843, "b": 6.978, "c": 7.058, "alpha": 83.64, "beta": 88.18, "gamma": 80.56}, "sites": [["Y", "2i", 0.2062, 0.1982, 0.0683], ["As", "2i", 0.3092, 0.7707, 0.7927], ["Se", "2i", 0.0672, 0.0501, 0.7336], ["Se", "2i", 0.1104, 0.5332, 0.7601], ["Se", "2i", 0.412, 0.2591, 0.3959], ["Se", "2i", 0.4028, 0.772, 0.1101]], "relaxed_in": "r²SCAN+rVV10", "starting_structure": "a calculated one from the Alexandria database"}, "ground_state": {"method": "r²SCAN+rVV10", "program": "our DFT code", "energy_above_hull_meV_per_atom": 97, "magnetic_order": "none"}, "notes_on_the_results": {"notes": ["The remaining notes are on the crystal's structure and ground state.", "At its size, the gap in r²SCAN+rVV10 is typically 20 to 40% too narrow, by our tests, and can be under half the real one."]}, "run_times": {"this_property": ["Our DFT code, r²SCAN+rVV10 single point with Bader charges (12 atoms, 140 k-points): 27 s on 16 vCPUs (AMD EPYC)."]}}